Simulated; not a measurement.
{"formula": "Mo2O3F", "space_group": "Cmcm", "property": "orbital make-up of the electronic states", "method": {"name": "r²SCAN+U (U = 2.7 eV on Mo), with Löwdin's projections of the states", "program": "our DFT code", "known_error": "In our tests on eleven compounds of Cr to Ni, VASP's U, which acts on other orbitals than our DFT code's, gave the d states 1 to 9 points more of the valence edge, in one made the lowest empty state another band's, and moved the d states' centre up by up to 0.4 eV and the anion's p down by up to 0.6 in the five where those were compared, while another choice of orbitals often changes a share by 10 to 60% of itself."}, "notes": ["Our DFT code projects the states on free atoms' orbitals, made orthogonal by Löwdin's method, and our own script averages over energy, so counts and shares are approximate.", "A shell's centre is the mean energy of the middle 80% of its filled states, over all its element's atoms, and its marks are the means around their 10% and 90% points. Its count includes its share of the bonds, so a formally empty shell has one too.", "What a shell has below the lowest energy that is counted, as in the 2s bands of N, O and F, is left out, so its count can be short.", "Energies are from the Fermi level, and states are counted down to −12 eV. A shell may have gaps between its marks, so its centre is a mean and needn't be a level. Weight in a distant band can pull a mark far out, and the centre too.", "The U lowers the filled states of the shell that it acts on and raises the empty ones, so these figures depend on its size.", "Densities of states are of both spins, and are converged to about 5%, except beside narrow peaks and in dips. Those at the Fermi level are averaged over about 0.1 eV, so beside a steep edge they take in its tail.", "The rest of the states lies in shells that aren't named, such as most elements' outer s, or in no orbital, as between the atoms. Most metals' empty p shells aren't projected on, so their neighbours' counts and shares take in part of that weight.", "The remaining notes are on the crystal's structure and ground state.", "In r²SCAN+U, our DFT code puts Mo₂O₃, of which our lists have no measured sample, 0.2 eV per Mo below a mixture of Mo and MoO₂, with the metal at its fitted energy. VASP, whose U acts on other orbitals, puts it 0.1 eV above. So the energy of a reaction in which trivalent Mo changes its valence is unsure by a few tenths of an eV per Mo, which can bear on the energy above the hull.", "r²SCAN+U can choose the wrong magnetic order, or give one to a crystal that really has none."], "caution": "The crystal's structure or ground state is in some doubt; see the notes after the results.", "values": {"filled_shells": {"Mo 4d": {"electrons_per_atom": 3.9, "centre_eV": -4.09, "lower_mark_eV": -7.8, "upper_mark_eV": -1.2}, "O 2p": {"electrons_per_atom": 4.9, "centre_eV": -4.82, "lower_mark_eV": -6.9, "upper_mark_eV": -2.5}, "F 2p": {"electrons_per_atom": 5.6, "centre_eV": -7.83, "lower_mark_eV": -8.9, "upper_mark_eV": -5.7}}, "states_at_the_fermi_level_per_eV_per_atom": 0.084, "mean_states_per_eV_per_atom_in_ranges_from_the_fermi_level": {"−1.5 to 0 eV": 0.23, "−0.3 to 0 eV": 0.1, "0 to 0.3 eV": 0.08, "0 to 1.5 eV": 0.11}, "shares_at_the_fermi_level_percent": {"Mo 4d": 50, "O 2p": 47, "the rest": 3}, "states_at_the_fermi_level_per_eV_per_atom_of_its_element": {"Mo 4d": 0.13, "O 2p": 0.078, "F 2p": 0.002}}, "structure": {"cell": {"a": 6.575, "b": 6.873, "c": 6.508}, "sites": [["Mo", "4a", 0, 0, 0], ["Mo", "4c", 0, 0.4738, 0.25], ["O", "4c", 0, 0.1799, 0.25], ["O", "8e", 0.3042, 0, 0], ["F", "4c", 0, 0.7988, 0.25]], "relaxed_in": "r²SCAN+U (U = 2.7 eV on Mo)", "starting_structure": "a calculated one from the Alexandria database"}, "ground_state": {"method": "r²SCAN+U", "program": "our DFT code", "energy_above_hull_meV_per_atom": 42, "magnetic_order": "ferromagnetic"}, "notes_on_the_results": {"notes": ["Within 1.5 eV of the Fermi level the density of states, per eV and atom and averaged over about 0.1 eV, is highest (0.48) at the lower end of that range. Within 1.5 eV of the Fermi level it is lowest (0.014) at the upper end of that range.", "The remaining notes are on the crystal's structure and ground state.", "The electrons with a U may settle in several states, and this is the lowest that a search found in this cell.", "A U works against bonds between atoms of Mo or W, and favours moments in their place. In this crystal, atoms of Mo or W have moments, and their polyhedra share edges or faces. Not all such neighbours really bond. But if these do, their moments, their couplings and the gap may be false, and a form with shorter bonds may be more stable. An oxide may also seem much more stable than it is: of 36 with such moments, the U lowered the energy above the hull in 28, and by over 100 meV per atom in 11.", "The crystal comes out as a metal with its U, which suits insulators: a U favours moments, and an order of charges or orbitals that would open a gap can be missed."]}, "run_times": {"this_property": ["Our DFT code, r²SCAN+U single point with density of states (12 atoms, 384 k-points, 1,960-point k-mesh for the density of states, spin-polarised): 51 s on 16 vCPUs (AMD EPYC)."]}}